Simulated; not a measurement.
{"formula": "Ba5SrLa2Fe4O15", "space_group": "Cc", "property": "electric field gradients and quadrupole couplings", "method": {"name": "r²SCAN+U (U = 2.5 eV on Fe)", "program": "dft", "known_error": "In our tests on 74 crystals, none a known magnet or with a U, 83 quadrupole couplings lay typically 10% from the measured ones, but small ones can be far off, and in four salts with nearly degenerate d orbitals Fe's Mössbauer splittings were mostly 1.6 to 3 times too large."}, "notes": ["The gradients are for atoms at rest. Vzz is the tensor's principal value of largest size. A coupling is the size of eQVzz/h, for the isotope's tabulated quadrupole moment Q (Stone, IAEA, INDC(NDS)-0833, 2021). A site's number counts its element's sites in the structure's order.", "The gradients are those of the magnetic state, whose order, uneven filling of the orbitals or slight distortion can give a site a gradient or an asymmetry that the structure's symmetry forbids. Where it makes a site's atoms differ, the largest is given. An NQR line leaves out the hyperfine field of that order, which would split it.", "The remaining notes are on the crystal's structure and ground state.", "In our tests on oxides, the gap in r²SCAN with a U missed measured ones by 0.5 eV on average, and was about as often too wide as too narrow.", "r²SCAN+U can choose the wrong magnetic order, or give one to a crystal that really has none."], "caution": "Some of these results are doubtful; see the notes after them.", "values": {"sites": {"Ba1": {"Vzz_1e21_V_per_m2": -10.4, "asymmetry": 0.09, "isotope": "137Ba", "quadrupole_coupling_size_MHz": 59.2, "highest_NQR_line_MHz": 29.7}, "Ba2": {"Vzz_1e21_V_per_m2": -7.0, "asymmetry": 1.0, "isotope": "137Ba", "quadrupole_coupling_size_MHz": 39.9, "highest_NQR_line_MHz": 23.0}, "Ba3": {"Vzz_1e21_V_per_m2": -12.3, "asymmetry": 0.03, "isotope": "137Ba", "quadrupole_coupling_size_MHz": 70.1, "highest_NQR_line_MHz": 35.0}, "Ba4": {"Vzz_1e21_V_per_m2": -9.3, "asymmetry": 0.81, "isotope": "137Ba", "quadrupole_coupling_size_MHz": 53.1, "highest_NQR_line_MHz": 29.3}, "Ba5": {"Vzz_1e21_V_per_m2": -7.79, "asymmetry": 0.69, "isotope": "137Ba", "quadrupole_coupling_size_MHz": 44.4, "highest_NQR_line_MHz": 23.9}, "Sr": {"Vzz_1e21_V_per_m2": -4.79, "asymmetry": 0.53, "isotope": "87Sr", "quadrupole_coupling_size_MHz": 35.3, "highest_NQR_line_MHz": 5.75}, "La1": {"Vzz_1e21_V_per_m2": -6.99, "asymmetry": 0.3, "Vzz_axis": "at 69° to its shortest bond (to O)", "isotope": "139La", "quadrupole_coupling_size_MHz": 34.8, "highest_NQR_line_MHz": 7.39}, "La2": {"Vzz_1e21_V_per_m2": -9.89, "asymmetry": 0.48, "Vzz_axis": "at 64° to its shortest bond (to O)", "isotope": "139La", "quadrupole_coupling_size_MHz": 49.3, "highest_NQR_line_MHz": 10.3}, "Fe1": {"Vzz_1e21_V_per_m2": 7.11, "asymmetry": 0.64}, "Fe2": {"Vzz_1e21_V_per_m2": 5.74, "asymmetry": 0.72}, "Fe3": {"Vzz_1e21_V_per_m2": 2.6, "asymmetry": 0.76}, "Fe4": {"Vzz_1e21_V_per_m2": 6.2, "asymmetry": 0.52}, "O1": {"Vzz_1e21_V_per_m2": 5.08, "asymmetry": 0.08, "isotope": "17O", "quadrupole_coupling_size_MHz": 3.15, "highest_NQR_line_MHz": 0.943}, "O2": {"Vzz_1e21_V_per_m2": 1.85, "asymmetry": 0.49, "isotope": "17O", "quadrupole_coupling_size_MHz": 1.15, "highest_NQR_line_MHz": 0.33}, "O3": {"Vzz_1e21_V_per_m2": 4.62, "asymmetry": 0.13, "isotope": "17O", "quadrupole_coupling_size_MHz": 2.86, "highest_NQR_line_MHz": 0.856}, "O4": {"Vzz_1e21_V_per_m2": 1.18, "asymmetry": 0.56, "isotope": "17O", "quadrupole_coupling_size_MHz": 0.729, "highest_NQR_line_MHz": 0.207}, "O5": {"Vzz_1e21_V_per_m2": 1.28, "asymmetry": 0.15, "isotope": "17O", "quadrupole_coupling_size_MHz": 0.795, "highest_NQR_line_MHz": 0.237}, "O6": {"Vzz_1e21_V_per_m2": 1.43, "asymmetry": 0.09, "isotope": "17O", "quadrupole_coupling_size_MHz": 0.882, "highest_NQR_line_MHz": 0.264}, "O7": {"Vzz_1e21_V_per_m2": 1.41, "asymmetry": 0.23, "isotope": "17O", "quadrupole_coupling_size_MHz": 0.873, "highest_NQR_line_MHz": 0.259}, "O8": {"Vzz_1e21_V_per_m2": 1.08, "asymmetry": 0.64, "isotope": "17O", "quadrupole_coupling_size_MHz": 0.668, "highest_NQR_line_MHz": 0.188}, "O9": {"Vzz_1e21_V_per_m2": 1.38, "asymmetry": 0.3, "isotope": "17O", "quadrupole_coupling_size_MHz": 0.855, "highest_NQR_line_MHz": 0.252}, "O10": {"Vzz_1e21_V_per_m2": 1.21, "asymmetry": 0.68, "isotope": "17O", "quadrupole_coupling_size_MHz": 0.747, "highest_NQR_line_MHz": 0.209}, "O11": {"Vzz_1e21_V_per_m2": 1.29, "asymmetry": 0.53, "isotope": "17O", "quadrupole_coupling_size_MHz": 0.8, "highest_NQR_line_MHz": 0.228}, "O12": {"Vzz_1e21_V_per_m2": 4.91, "asymmetry": 0.08, "isotope": "17O", "quadrupole_coupling_size_MHz": 3.04, "highest_NQR_line_MHz": 0.91}, "O13": {"Vzz_1e21_V_per_m2": 2.35, "asymmetry": 0.17, "isotope": "17O", "quadrupole_coupling_size_MHz": 1.46, "highest_NQR_line_MHz": 0.434}, "O14": {"Vzz_1e21_V_per_m2": 1.29, "asymmetry": 0.28, "isotope": "17O", "quadrupole_coupling_size_MHz": 0.798, "highest_NQR_line_MHz": 0.236}, "O15": {"Vzz_1e21_V_per_m2": 2.01, "asymmetry": 0.34, "isotope": "17O", "quadrupole_coupling_size_MHz": 1.24, "highest_NQR_line_MHz": 0.365}}}, "structure": {"cell": {"a": 11.837, "b": 20.487, "c": 7.054, "beta": 90.23}, "sites": [["Ba", "4a", 0, -0.0003, 0], ["Ba", "4a", 0.0066, 0.175, 0.1577], ["Ba", "4a", 0.0013, 0.3317, 0.4718], ["Ba", "4a", 0.2381, 0.4131, 0.1638], ["Ba", "4a", 0.2568, 0.0914, 0.6551], ["Sr", "4a", 0.2854, 0.2411, 0.3252], ["La", "4a", 0.2207, 0.2635, 0.8238], ["La", "4a", 0.4947, 0.0215, 0.3269], ["Fe", "4a", 0.2313, 0.4143, 0.6601], ["Fe", "4a", 0.2654, 0.0916, 0.1546], ["Fe", "4a", 0.4986, 0.1672, 0.5142], ["Fe", "4a", 0.5022, 0.3212, 0.1586], ["O", "4a", 0.0032, 0.251, 0.8314], ["O", "4a", 0.1231, 0.2938, 0.1554], ["O", "4a", 0.126, 0.3776, 0.836], ["O", "4a", 0.1324, 0.2019, 0.527], ["O", "4a", 0.1269, 0.4654, 0.5225], ["O", "4a", 0.136, 0.0591, 0.2661], ["O", "4a", 0.2368, 0.1662, 0.0089], ["O", "4a", 0.2766, 0.3399, 0.53], ["O", "4a", 0.3437, 0.4648, 0.7671], ["O", "4a", 0.3534, 0.0302, 0.0221], ["O", "4a", 0.3714, 0.309, 0.0111], ["O", "4a", 0.3755, 0.1233, 0.3309], ["O", "4a", 0.3785, 0.2077, 0.6652], ["O", "4a", 0.5148, 0.4027, 0.2694], ["O", "4a", 0.4973, 0.0832, 0.6599]], "relaxed_in": "r²SCAN+U (U = 2.5 eV on Fe)", "starting_structure": "a calculated one from the Materials Project"}, "ground_state": {"method": "r²SCAN+U", "program": "dft", "energy_above_hull_meV_per_atom": 0, "magnetic_order": "ferrimagnetic", "kind_of_order_is_decided_in_this_method": false}, "notes_on_the_results": {"notes": ["Where the asymmetry is near 1, Vzz's sign and axis say little.", "The remaining notes are on the crystal's structure and ground state.", "The magnetic order is undecided, since the lowest states are too close to rank with confidence.", "The gap depends on the order: in r²SCAN+U and on the same k-points, another state, with opposed spins and no net moment, has a gap that is 0.14 eV wider."]}, "run_times": {"this_property": ["r²SCAN+U single point with electric field gradients (54 atoms, 48 k-points, spin-polarised): 4.4 min on 16 vCPUs (AMD EPYC)."]}}